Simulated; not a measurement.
{"title": "On YF₃(010), one Y atom takes 1 PMe₃", "sort": "ligand addition", "process": "A model of a step in thermal atomic layer etching. Materials and reagents are varied systematically, so this pair needn't be a known or workable etch.", "surface": "YF₃(010). The reacting atom is one of the top Y atoms, chosen for its low coordination. It starts with 8 F as neighbours, of which no F is terminal.", "notation": "Each energy is that of its equation's right side less the left, so it's negative where energy is released. What isn't in square brackets is a gas. PMe₃ is trimethylphosphine.", "series": [{"series": "On fluorides and fluorinated surfaces, a metal atom takes 1 PMe₃", "what_changes": "the surface", "here": "YF₃(010)"}, {"series": "On YF₃(010), one Y atom takes 1 of a neutral base", "what_changes": "the ligand", "here": "PMe₃"}, {"series": "On YF₃(010), one Y atom takes one PMe₃ after another", "what_changes": "their number", "here": 1}], "method": {"slab": "The slab was cut from the crystal, at r²SCAN+rVV10's lattice, as a stoichiometric and nonpolar one whose ending the learned potential PET-MAD chose. Both its sides were relaxed in r²SCAN+rVV10 before its lowest atoms were held. For this record DFT relaxed all but the 36 held atoms of the slab's 144 (Y₃₆F₁₀₈), in a periodic cell of 13.02 by 13.46 Å at 71° (1.66 nm²) that is 30 Å high.", "dft": "Plane-wave PAW DFT in our DFT code, with a cutoff of 570 eV (around which the plane waves fade out), the Γ point alone, Gaussian smearing of 0.02 eV and a dipole correction. Each gas is one molecule in a box, at the same cutoff. Structures were converged on r²SCAN+rVV10's own forces, to 0.03 eV/Å unless a doubt says otherwise, by our optimiser, in which a learned potential only chooses the next point. Each energy is then a single point with a search for lower electronic states, magnetic ones included. The values in HSE06-D3(BJ), rev-vdW-DF2, RPBE and ωB97M-V are such single points on r²SCAN+rVV10's structures, and not those methods' own minima or saddles. RPBE has no dispersion term, so can put a state that dispersion binds, as it does a large adsorbed molecule, far too high.", "search": "Each changed surface was searched with the potential PET-MAD-S 1.6, learned from r²SCAN without spin, with D3(BJ) added, in 144 to 480 relaxations from random starts, short hot dynamics, ligands placed anew and hops of anions. Only forms in which every ligand is whole and bonded to the reacting atom, and no other metal atom has moved by over 1.6 Å, were counted. Those counts include a deeper search, from new starts and with more moves of anions, for the surface without its Y atom and 3 F. The vacancy was also searched without the limit on moves, which gained 0.1 eV at most. Molecules' shapes and spins were searched with the learned potential OrbMol-v2. DFT relaxed the lowest one or few of each, and its own lowest is given. A lower form may exist.", "crystal": "The bulk crystal is YF₃ in the space group Pnma, relaxed in r²SCAN+rVV10, with a 4×3×5 mesh of k-points."}, "known_errors": ["This sort of step hasn't been checked against measurements on surfaces.", "A search with twice the effort and another seed led DFT to a form of one of the changed surfaces over 0.1 eV lower in 11 of 46 repeated cases (by up to 1.33 eV). Those repeats were made without any deeper search. On halides, slabs with 1.5 to 2.1 times the atoms changed 12 cases' energies by 0.076 eV on average (2.1% of their mean size), and by at most 0.22. VASP, on the same structures and where it found the same total moments, changed 26 cases' energies by 0.035 eV on average (1.3% of their mean size), and by at most 0.18. A finer k-mesh changed 24 cases' energies by 0.007 eV on average (0.2% of their mean size), and by at most 0.08.", "With two or more ligands on the atom, one search alone can miss a far lower form. ", "Molecules and crystals passed our check of the changes between like cases, against measured or tabulated enthalpies, which include the vibrations that these energies lack. r²SCAN+rVV10's mean errors, with their shares of the enthalpies' mean size, were 0.17 eV (5%) for 19 sublimations of halides, 0.10 eV (9%) for 13 gaseous dimers and adducts, 0.31 eV (33%) for 9 gas reactions that each exchange two to four F for Cl (half of it from InF₃ alone) and 0.33 eV (35%) for 4 reactions that form gaseous acetylacetonates. In the first two groups its values mostly lie above the enthalpies. On r²SCAN+rVV10's structures the four shares were 4, 8, 50 and 52% in HSE06-D3(BJ); 11, 10, 39 and 46% in rev-vdW-DF2; 43, 42, 41 and 53% in RPBE; 4, 5, 35 and 24% in ωB97M-V.", "Energies are electronic ones, extrapolated to no smearing, with no zero-point, thermal or entropy terms and no spin–orbit coupling. They hold for this slab and coverage, and the slab's size wasn't varied for this case.", "These are differences between minima. No barrier was calculated, nor any decomposition of the ligands, and each gas is the one written molecule, though some would condense or form larger ones."], "values": [{"quantity": "energy to take up the last ligand", "definition": "[the starting surface] + PMe₃ → [the surface with 1 PMe₃ on its Y atom]", "eV": {"r²SCAN+rVV10": -1.07, "HSE06-D3(BJ)": -1.15, "rev-vdW-DF2": -0.93, "RPBE": -0.13, "ωB97M-V": -1.04}, "agreement": "The 4 methods with dispersion agree on the sign, and span 0.22 eV, or 21% of r²SCAN+rVV10's value. RPBE, without dispersion, has the same sign as r²SCAN+rVV10."}, {"quantity": "energy for the atom to leave with its ligands", "definition": "[the surface with 1 PMe₃ on its Y atom] → [the surface without its Y atom and 3 F] + YF₃(PMe₃)", "eV": {"r²SCAN+rVV10": 6.39, "HSE06-D3(BJ)": 5.85, "rev-vdW-DF2": 5.35, "RPBE": 2.68, "ωB97M-V": 6.52}, "agreement": "The 4 methods with dispersion agree on the sign, and span 1.17 eV, or 18% of r²SCAN+rVV10's value. RPBE, without dispersion, has the same sign as r²SCAN+rVV10."}, {"quantity": "energy for the atom to leave as its plain halide", "definition": "[the starting surface] → [the surface without its Y atom and 3 F] + YF₃", "eV": {"r²SCAN+rVV10": 6.57, "HSE06-D3(BJ)": 5.97, "rev-vdW-DF2": 5.6, "RPBE": 3.51, "ωB97M-V": 6.66}, "agreement": "The 4 methods with dispersion agree on the sign, and span 1.06 eV, or 16% of r²SCAN+rVV10's value. RPBE, without dispersion, has the same sign as r²SCAN+rVV10."}, {"quantity": "energy of the whole removal from this site", "definition": "[the starting surface] + PMe₃ → [the surface without its Y atom and 3 F] + YF₃(PMe₃)", "eV": {"r²SCAN+rVV10": 5.31, "HSE06-D3(BJ)": 4.7, "rev-vdW-DF2": 4.43, "RPBE": 2.55, "ωB97M-V": 5.48}, "agreement": "The 4 methods with dispersion agree on the sign, and span 1.05 eV, or 20% of r²SCAN+rVV10's value. RPBE, without dispersion, has the same sign as r²SCAN+rVV10."}, {"quantity": "energy of the whole removal from the bulk crystal", "definition": "[one Y atom's share of the bulk crystal] + PMe₃ → YF₃(PMe₃)", "eV": {"r²SCAN+rVV10": 3.56, "HSE06-D3(BJ)": 3.23, "rev-vdW-DF2": 2.95, "RPBE": 1.66, "ωB97M-V": 3.64}, "agreement": "The 4 methods with dispersion agree on the sign, and span 0.69 eV, or 19% of r²SCAN+rVV10's value. RPBE, without dispersion, has the same sign as r²SCAN+rVV10."}], "states": {"about": "All of these are r²SCAN+rVV10's, unless a key names another method. An atom's number is its place in the cell, and a bonded neighbour is any atom within about 1.3 times the sum of the covalent radii. A slab's gap and edges are those of the whole thin slab at its k-points, surface states and underside included, so they aren't the material's own. Where a molecule has no bound empty level, its LUMO is a state of its box. The dipole is the whole cell's, and is positive where its positive end is on top. Numbers differ from state to state. Positions are those of the reacting atom, its ligands and their bonded neighbours, or of the atoms around a vacancy, with the vacuum along +z.", "each": [{"state": "the starting surface", "formula": "Y₃₆F₁₀₈", "bonded_neighbours_Å": {"Y27": "8 F at 2.22 to 2.46"}, "bonds_that_tie_it_to_the_surface_Å": {"Y27": [2.22, 2.22, 2.26, 2.27, 2.28, 2.32, 2.39, 2.46]}, "bader_charges_e": {"Y27": 2.43}, "gap_eV": {"r²SCAN+rVV10": 7.86, "HSE06-D3(BJ)": 9.2}, "band_edges_from_the_vacuum_eV": {"r²SCAN+rVV10": {"highest_filled": -9.48, "lowest_empty": -1.62}, "HSE06-D3(BJ)": {"highest_filled": -10.58, "lowest_empty": -1.39}}, "dipole_e_Å": 0.01, "positions_Å": "Y27 10.50 5.57 14.11; F57 12.57 6.51 14.15; F61 10.30 7.43 12.80; F67 8.23 6.51 14.16; F95 11.31 3.32 14.16; F101 11.38 5.33 11.98; F102 9.23 4.24 12.80; F124 10.25 7.39 15.37; F128 9.29 4.20 15.37"}, {"state": "the surface with 1 PMe₃ on its Y atom", "formula": "Y₃₆PC₃H₉F₁₀₈", "other_starts_relaxed_by_dft_lie_higher_by_eV": [0.0], "bonded_neighbours_Å": {"Y27": "8 F at 2.28 to 2.47, P145 2.95"}, "bonds_that_tie_it_to_the_surface_Å": {"Y27": [2.28, 2.29, 2.3, 2.31, 2.33, 2.4, 2.4, 2.47]}, "ligands'_bonds_to_metal_atoms_Å": ["PMe₃: P145–Y27 2.95"], "rise_from_its_starting_place_Å": 0.11, "bader_charges_e": {"Y27": 2.37, "P145": 1.66, "sum over the ligands": 0.13}, "gap_eV": {"r²SCAN+rVV10": 5.01, "HSE06-D3(BJ)": 5.77}, "band_edges_from_the_vacuum_eV": {"r²SCAN+rVV10": {"highest_filled": -6.16, "lowest_empty": -1.15}, "HSE06-D3(BJ)": {"highest_filled": -6.72, "lowest_empty": -0.95}}, "dipole_e_Å": 0.47, "positions_Å": "Y27 10.52 5.56 14.23; F57 12.59 6.54 14.14; F61 10.31 7.42 12.83; F67 8.24 6.51 14.20; F95 11.30 3.29 14.21; F101 11.39 5.32 12.00; F102 9.25 4.23 12.82; F124 10.23 7.49 15.40; F128 9.13 4.13 15.36; P145 11.30 5.18 17.04; C146 11.65 3.49 17.65; C147 9.84 5.65 18.04; C148 12.61 6.18 17.83; H149 10.92 2.79 17.23; H150 11.59 3.45 18.74; H151 12.65 3.20 17.34; H152 9.00 5.02 17.75; H153 10.03 5.53 19.11; H154 9.58 6.69 17.83; H155 13.57 5.94 17.38; H156 12.40 7.24 17.65; H157 12.65 6.00 18.90"}, {"state": "PMe₃", "formula": "PC₃H₉", "bader_charges_e": {"P1": 1.6}}, {"state": "the surface without its Y atom and 3 F", "formula": "Y₃₅F₁₀₅", "other_starts_relaxed_by_dft_lie_higher_by_eV": [0.08, 0.15], "bonded_neighbours_Å": {"F100": "Y27 2.15, Y29 2.22", "F60": "Y11 2.14, Y12 2.28", "F99": "Y12 2.16, Y26 2.18", "F124": "Y11 2.20, Y30 2.24", "F93": "Y25 2.17, Y27 2.21", "Y27": "F100 2.15, F96 2.20, F93 2.21, F103 2.22, F107 2.28, F125 2.28, F102 2.41", "Y11": "F60 2.14, F124 2.20, F70 2.23, F121 2.24, F64 2.25, F66 2.28, F57 2.48", "F56": "Y8 2.17, Y34 2.24"}, "gap_eV": {"r²SCAN+rVV10": 7.24, "HSE06-D3(BJ)": 8.47}, "dipole_e_Å": 0.33, "positions_Å": "Y11 9.01 8.77 13.99; Y27 9.16 2.35 14.03; F56 13.67 7.05 15.16; F60 10.40 7.58 12.88; F93 11.24 2.96 14.44; F99 11.41 5.34 11.85; F100 9.31 4.11 12.81; F124 8.19 6.81 14.54"}, {"state": "YF₃(PMe₃)", "formula": "YPC₃H₉F₃", "bonded_neighbours_Å": {"Y1": "F4 2.01, F3 2.01, F2 2.03, P5 2.91"}, "bader_charges_e": {"Y1": 2.25, "F2": -0.79, "F3": -0.79, "F4": -0.79, "P5": 1.61}, "homo_lumo_gap_eV": {"r²SCAN+rVV10": 6.15, "HSE06-D3(BJ)": 6.76}, "positions_Å": "Y1 8.14 9.91 8.21; F2 8.59 10.98 9.87; F3 8.83 10.59 6.45; F4 6.47 8.78 8.25; P5 10.28 8.29 9.32; C6 11.00 6.75 8.66; C7 11.72 9.38 9.53; C8 9.84 7.86 11.03; H9 11.40 6.92 7.65; H10 10.23 5.98 8.59; H11 11.81 6.39 9.30; H12 12.50 8.91 10.13; H13 12.14 9.64 8.55; H14 11.39 10.30 10.01; H15 9.49 8.76 11.53; H16 10.70 7.46 11.57; H17 9.04 7.13 11.04"}, {"state": "YF₃", "formula": "YF₃", "bonded_neighbours_Å": {"Y1": "F2 1.99, F4 1.99, F3 1.99"}, "bader_charges_e": {"Y1": 2.32, "F4": -0.77}}]}, "run_times": ["r²SCAN+rVV10 relaxation in our DFT code, with the learned potential PET-MAD choosing the steps, 9 runs (140 to 157 atoms): 48 to 249 s each on 16 vCPUs (AMD EPYC, Intel Xeon).", "r²SCAN+rVV10 single point in our DFT code, with a search for lower electronic states, 9 runs (140 to 157 atoms): 97 to 191 s each on 16 vCPUs (AMD EPYC).", "search for low forms with the learned potential PET-MAD and D3(BJ), 5 runs (140 to 157 atoms): 1,522 to 5,103 s each on 16 vCPUs (AMD EPYC).", "search for low forms with the learned potential PET-MAD and D3(BJ) (144 atoms): 2,673 s on 32 vCPUs (AMD EPYC).", "rev-vdW-DF2 single point in our DFT code, with a search for lower electronic states, 4 runs (140 to 157 atoms): 47 to 106 s each on 16 vCPUs (AMD EPYC, Intel Xeon).", "RPBE single point in our DFT code, with a search for lower electronic states, 4 runs (140 to 157 atoms): 35 to 87 s each on 16 vCPUs (AMD EPYC).", "HSE06-D3(BJ) single point in our DFT code, with a search for lower electronic states, 2 runs (140 to 144 atoms): 19 to 22 s each on one H200.", "ωB97M-V single point in our DFT code, with a search for lower electronic states, 2 runs (140 to 144 atoms): 54 s each on one H200.", "HSE06-D3(BJ) single point in our DFT code, with a search for lower electronic states, 2 runs (140 to 157 atoms): 21 to 29 s each on one H100.", "ωB97M-V single point in our DFT code, with a search for lower electronic states, 2 runs (140 to 157 atoms): 56 to 69 s each on one H100.", "search for a molecule's low forms with the learned potential OrbMol-v2, 3 runs (4 to 17 atoms): 13 to 49 s each on 8 vCPUs (AMD EPYC, Intel Xeon).", "r²SCAN+rVV10 relaxation of a molecule in our DFT code, with the learned potential OrbMol-v2 choosing the steps, 3 runs (4 to 17 atoms): 16 to 73 s each on 16 vCPUs (AMD EPYC, Intel Xeon).", "r²SCAN+rVV10 single point of a molecule in our DFT code, with a search for lower electronic states, 2 runs (4 to 13 atoms): 38 to 41 s each on 8 vCPUs (AMD EPYC).", "rev-vdW-DF2 single point of a molecule in our DFT code, with a search for lower electronic states, 2 runs (4 to 13 atoms): 20 to 22 s each on 8 vCPUs (AMD EPYC).", "RPBE single point of a molecule in our DFT code, with a search for lower electronic states, 2 runs (4 to 13 atoms): 12 to 13 s each on 8 vCPUs (AMD EPYC).", "HSE06-D3(BJ) single point of a molecule in our DFT code, with a search for lower electronic states, 2 runs (4 to 13 atoms): 25 to 32 s each on 8 vCPUs (AMD EPYC).", "ωB97M-V single point of a molecule in our DFT code, with a search for lower electronic states, 2 runs (4 to 13 atoms): 83 to 103 s each on 8 vCPUs (AMD EPYC).", "r²SCAN+rVV10 single point of a molecule in our DFT code, with a search for lower electronic states (17 atoms): 79 s on 16 vCPUs (AMD EPYC 9755).", "rev-vdW-DF2 single point of a molecule in our DFT code, with a search for lower electronic states (17 atoms): 41 s on 16 vCPUs (Intel Xeon).", "RPBE single point of a molecule in our DFT code, with a search for lower electronic states (17 atoms): 94 s on 16 vCPUs (Intel Xeon).", "HSE06-D3(BJ) single point of a molecule in our DFT code, with a search for lower electronic states (17 atoms): 11 s on one H100.", "ωB97M-V single point of a molecule in our DFT code, with a search for lower electronic states (17 atoms): 19 s on one H100.", "r²SCAN+rVV10 single point of the bulk crystal in our DFT code, with a search for lower electronic states (16 atoms): 11 s on 16 vCPUs (AMD EPYC).", "rev-vdW-DF2 single point of the bulk crystal in our DFT code, with a search for lower electronic states (16 atoms): 7 s on 16 vCPUs (AMD EPYC).", "RPBE single point of the bulk crystal in our DFT code, with a search for lower electronic states (16 atoms): 6 s on 16 vCPUs (AMD EPYC).", "HSE06-D3(BJ) single point of the bulk crystal in our DFT code, with a search for lower electronic states (16 atoms): 19 s on one H100.", "ωB97M-V single point of the bulk crystal in our DFT code, with a search for lower electronic states (16 atoms): 21 s on one H100."]}